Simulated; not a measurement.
{"material": "amorphous Ta₂O₅", "defect": "Yb in place of Ta", "method": "These results are calculated by density functional theory, in the hybrid HSE06 unless a key names another functional. The film is modelled by 6 periodic cells, with no surface, which were chosen from 8 for a low energy and a wide gap. First the learned potential PET-MAD-S 1.6 quenched them from the melt at about 70 K/ps, with springs to keep hot anions from pairing. r²SCAN then aged each by keeping whichever of over 100 local disturbances lowered it, and r²SCAN+rVV10 relaxed it to zero stress. Plain r²SCAN then relaxed its atoms once more. Each site is a random Ta atom of a cell. The film only relaxes about the defect, and isn't melted or annealed with it, so an impurity that was there during growth may be bonded otherwise. Our plane-wave PAW DFT code relaxed each charge at fixed volume and spin, first in r²SCAN (500 eV) from distorted starts and from the neighbouring charges' structures, and then in HSE06 (450 eV) from the best of those, at Γ. Spin–orbit coupling and zero-point motion are left out. Charged cells have Kumagai and Oba's correction, and vertical levels that of Gake et al., both in our own code, with the film's dielectric constants from perturbation theory in r²SCAN, at Γ in one to three of its cells.", "known_error": "In our tests, mostly on vacancies, H and main-group guests in oxides and nitrides, a site's thermodynamic level in HSE06 moved by 0.05 eV in VASP at the same structures (root mean square), by 0.2 in a cell four times as large, and by 0.2 with 60% more starts, which moved a mean of six sites by 0.1. Most hardly moved, and a few by 1 eV or more. Those starts moved HSE06's vertical levels by 0.4 eV, and formation energies in both HSE06 and r²SCAN by 0.2, apart from two sites in Si₃N₄. Where we compared them, HSE06's gaps of such cells lay from about 1.5 eV under measured ones (SiO₂ and AlN) to about 1 over (Nb₂O₅), so whether a level near an edge is in a real film's gap isn't settled.", "check_against_measurements": "In HSE06, eleven vertical levels in amorphous oxides were 0.9 eV from measured absorption, photoemission and detrapping energies (root mean square), which misses our bar of 0.6, though an absorption also has the attraction that these leave out. The error in a change was 1.2 eV, against 2.1 for predicting none. HSE06's thermodynamic levels in two silicate glasses failed against redox potentials in melts: under 80% of pairs were in order, and changes were worse than predicting none. A melt compensates each charge and these cells don't, and the errors follow the defect's charge, by about 1 eV for each unit.", "warnings": ["Where a relaxed state has an unpaired hole on the film's anions, its spin was only tried parallel to the 4f shell's."], "definitions": "A level is the Fermi level at which two relaxed charges are equal in energy, whatever barrier lies between them. A vertical level keeps the atoms of its first charge, and has no attraction between electron and hole. Each method's edges are its own highest filled and lowest empty levels of the same cell with nothing added. They can be tail states, and they and the film's own traps can lie on the miscoordinated atoms that a fast quench leaves. U is the level at which a charge gains an electron less that at which it loses one. It is given only at sites where every carrier is on or beside the defect, and the spin on the Yb changes in both steps with no bond between anions made or broken, so its mean needn't be the difference of the mean levels. A carrier counts as spread if under about half of it lies in a sphere of 15 atoms' volume. So small a cell can't hold a shallow, hydrogen-like state. A state with no unpaired electron is spin-restricted. Each method has its own state of each charge, which is the lowest that it found, except that one with a spread carrier has to be 0.7 eV lower to count, and one with a carrier trapped elsewhere 0.5 eV. Charges that weren't tried can be lower, as the film itself can trap further carriers. A bond is any contact within 0.45 Å of the covalent radii's sum that no third atom bridges at over 80°. Formation energies have the Fermi level at the method's own valence edge, and exchange atoms with fcc Yb and bcc Ta. They leave out what the glass itself gained, where undoing the defect shows a gain. If the Yb held all the change, its formal valence would be the charge plus 5. An atom's spin or share is that in its Voronoi cell.", "charges_tried": ["0", "−1", "−2", "−3"], "site": "4 of 6", "place_angstrom": [6.63, 7.31, 5.51], "bonds_of_the_Ta_that_was_there_in_r2scan": "O at 1.88, O at 1.95, O at 2.01, O at 2.02, O at 2.03, O at 2.08 Å", "the_host_cells_atoms_by_number_of_bonds_in_r2scan": {"O": {"2": 60, "3": 15}, "Ta": {"4": 1, "5": 14, "6": 14, "7": 1}}, "structure_before_relaxing_made_from_the_r2scan_host": {"lattice_angstrom": [[11.385, -0.149, 0.019], [-0.15, 11.592, -0.033], [0.018, -0.032, 11.585]], "positions_angstrom": {"O1": [10.08, 2.67, 7.03], "O2": [6.6, 0.81, 3.03], "O3": [1.36, 6.99, 7.25], "O4": [3.78, 0.42, 7.86], "O5": [0.48, 7.33, 9.8], "O6": [8.26, 4.22, 11.68], "O7": [0.49, 2.14, 9.58], "O8": [6.89, 9.37, 9.47], "O9": [7.6, 3.61, 7.08], "O10": [2.51, 10.36, 0.51], "O11": [4.69, 9.65, 7.81], "O12": [7.02, 8.35, 1.96], "O13": [11.04, 9.82, 5.12], "O14": [7.84, -1.3, 3.63], "O15": [6.18, 9.3, 5.57], "O16": [6.3, 3.47, 1.63], "O17": [4.39, 12.11, 4.33], "O18": [3.3, 6.65, 11.03], "O19": [7.62, 5.57, 5.23], "O20": [2.9, 8.93, 9.8], "O21": [3.16, 3.26, 3.51], "O22": [10.96, 4.2, 2.57], "O23": [5.86, 11.61, 6.14], "O24": [5.0, 9.76, 3.15], "O25": [5.49, 5.91, 6.39], "O26": [0.71, 3.21, 4.6], "O27": [2.99, 5.38, 8.45], "O28": [10.39, 6.23, 0.28], "O29": [1.05, 8.03, 0.74], "O30": [7.23, 1.32, 10.94], "O31": [9.91, 0.61, 10.91], "O32": [1.83, 5.92, 3.08], "O33": [3.13, 7.97, 2.15], "O34": [2.7, 1.44, 5.53], "O35": [10.83, 11.57, 8.2], "O36": [8.93, 3.02, 9.53], "O37": [5.44, 6.15, 1.56], "O38": [9.92, 4.56, 5.12], "O39": [10.57, 9.06, 7.38], "O40": [4.81, 8.71, 12.05], "O41": [4.74, -0.13, -0.85], "O42": [8.76, 2.34, 4.22], "O43": [1.4, 4.73, 10.34], "O44": [5.26, 4.44, 10.68], "O45": [5.44, 7.28, 4.06], "O46": [7.19, 8.03, 7.38], "O47": [10.53, 6.99, 5.65], "O48": [8.61, 5.39, 2.57], "O49": [8.7, 2.24, 1.59], "O50": [7.46, 10.57, 0.38], "O51": [10.63, 3.26, 0.09], "O52": [1.69, 3.47, 1.33], "O53": [5.51, 6.9, 9.08], "O54": [4.97, 2.94, 6.67], "O55": [10.93, 4.89, 8.23], "O56": [8.29, 5.77, 8.56], "O57": [1.56, 8.15, 4.63], "O58": [6.59, 11.63, 8.61], "O59": [1.82, 9.71, 7.11], "O60": [1.99, 11.42, 9.68], "O61": [3.05, 2.33, 10.8], "O62": [9.18, 7.98, 10.01], "O63": [1.12, 0.97, 0.16], "O64": [9.67, 8.7, 1.1], "O65": [7.14, 6.5, 11.04], "O66": [0.72, 9.73, 2.76], "O67": [3.63, 1.03, 1.75], "O68": [6.24, 3.42, 4.28], "O69": [1.26, 0.86, 3.19], "O70": [10.63, 0.6, 5.22], "O71": [8.32, 10.63, 6.8], "O72": [10.82, 6.96, 3.08], "O73": [11.19, 9.85, 10.6], "O74": [8.25, 7.74, 4.51], "O75": [9.77, 11.05, 2.4], "Ta76": [10.14, 10.75, 6.67], "Ta77": [4.39, 1.2, 6.33], "Ta78": [9.17, 4.08, 8.09], "Ta79": [6.02, 10.81, 4.24], "Ta80": [3.07, 0.58, 0.01], "Ta81": [1.41, 4.15, 3.03], "Ta82": [7.3, 2.46, 2.95], "Ta83": [11.18, 10.98, 3.55], "Ta84": [1.27, 3.03, 11.06], "Ta85": [6.26, 4.25, 5.96], "Ta86": [4.24, 5.78, 9.75], "Ta87": [8.92, 2.14, 11.29], "Ta88": [6.42, 4.98, 0.48], "Ta89": [9.8, 4.78, 1.17], "Ta90": [3.02, 1.44, 3.56], "Ta91": [6.43, 11.18, 10.41], "Ta92": [1.08, 5.91, 8.8], "Ta93": [5.16, 7.96, 2.25], "Ta94": [10.33, 2.7, 5.2], "Ta95": [8.29, 9.75, 1.81], "Ta96": [1.19, 7.81, 2.8], "Ta97": [0.49, 8.29, 6.22], "Ta98": [10.72, 8.1, 11.14], "Ta99": [2.96, 10.22, 8.42], "Ta100": [6.54, 9.98, 7.49], "Ta101": [7.51, 7.32, 9.38], "Ta102": [2.94, 8.55, 11.71], "Ta103": [0.22, 0.26, 10.04], "Ta104": [9.4, 6.22, 4.26], "Yb105": [6.63, 7.31, 5.51]}}, "gap_in_hse06_ev": 5.05, "gap_in_r2scan_ev": 3.94, "levels": [{"charges": "0/−1", "above_valence_edge_in_hse06_ev": 2.06, "below_conduction_edge_in_hse06_ev": 3.0, "above_valence_edge_in_r2scan_ev": 1.08, "notes_on_hse06": ["Here the spin changes on the atoms beside the Yb, and hardly on the Yb itself."]}, {"charges": "−1/−2", "above_valence_edge_in_hse06_ev": 1.33, "below_conduction_edge_in_hse06_ev": 3.72, "above_valence_edge_in_r2scan_ev": 0.58, "notes_on_hse06": ["Here the spin changes on the atoms beside the Yb, and hardly on the Yb itself."]}, {"charges": "−2/−3", "above_valence_edge_in_hse06_ev": 5.36, "below_conduction_edge_in_hse06_ev": -0.3, "above_valence_edge_in_r2scan_ev": 3.61, "notes_on_hse06": ["Here it lies above the conduction edge, so charge −3 is at best metastable."]}, {"charges": "0/−2", "above_valence_edge_in_hse06_ev": 1.69, "below_conduction_edge_in_hse06_ev": 3.36, "above_valence_edge_in_r2scan_ev": 0.83}], "vertical_levels": [{"from_charge": "0", "to_charge": "−1", "above_valence_edge_in_hse06_ev": 5.78, "below_conduction_edge_in_hse06_ev": -0.73, "notes_on_hse06": ["Here it lies within the conduction band."]}, {"from_charge": "−1", "to_charge": "−2", "above_valence_edge_in_hse06_ev": 3.33, "below_conduction_edge_in_hse06_ev": 1.73}, {"from_charge": "−3", "to_charge": "−2", "above_valence_edge_in_hse06_ev": 4.4, "below_conduction_edge_in_hse06_ev": 0.65}], "states_in_hse06": [{"charge": "0", "unpaired_electrons": 1, "carriers": "on or beside the defect", "lowest_of_the_charges_tried_at_fermi_levels": "below 1.69 eV", "formation_energy_in_r2scan_ev": 3.8, "bonds_of_the_added_Yb": "O at 2.09, O at 2.14, O at 2.14, O at 2.18, O at 2.25, O at 2.29 Å", "new_bonds_between_anions": ["O19–O74 at 1.47 Å"], "atoms_with_most_spin": [{"atom": "Yb105", "spin": 0.98}], "other_minima": [{"uncorrected_energy_over_this_in_hse06_ev": 0.81, "unpaired_electrons": 3, "carriers": "some trapped elsewhere in the film"}, {"uncorrected_energy_over_this_in_hse06_ev": 0.81, "unpaired_electrons": 1, "carriers": "some trapped elsewhere in the film"}], "unpaired_electrons_tried_in_either_method": [1, 3], "starts": {"HSE06": 3, "r²SCAN": 26}, "largest_force_ev_per_angstrom": 0.05, "relaxed_positions_of_atoms_that_moved_over_0.15_angstrom": {"O1": [9.98, 2.46, 7.1], "O2": [6.71, 0.99, 3.2], "O15": [6.18, 9.51, 5.62], "O19": [8.02, 6.01, 5.14], "O22": [10.9, 4.51, 2.89], "O23": [5.83, 11.78, 6.14], "O24": [5.11, 9.85, 3.08], "O25": [5.42, 5.63, 6.37], "O34": [2.55, 1.18, 5.44], "O35": [10.95, 11.47, 8.19], "O36": [8.97, 3.16, 9.46], "O38": [9.9, 4.43, 5.53], "O42": [8.95, 2.4, 4.13], "O45": [5.14, 7.3, 3.97], "O46": [7.28, 8.24, 7.52], "O47": [10.66, 6.86, 5.54], "O48": [8.56, 5.05, 2.62], "O52": [1.51, 3.52, 1.43], "O54": [4.66, 2.84, 6.66], "O68": [6.42, 3.61, 4.3], "O74": [8.24, 7.19, 4.28], "Ta77": [4.24, 1.06, 6.3], "Ta78": [9.24, 4.1, 7.93], "Ta82": [7.42, 2.62, 2.91], "Ta85": [6.03, 3.98, 6.05], "Ta94": [10.38, 2.54, 5.29], "Ta104": [9.75, 5.85, 4.18], "Yb105": [6.4, 7.38, 5.64]}}, {"charge": "−1", "unpaired_electrons": 2, "carriers": "on or beside the defect", "formation_energy_in_r2scan_ev": 4.88, "correction_included_in_hse06_ev": 0.03, "bonds_of_the_added_Yb": "O at 2.17, O at 2.18, O at 2.18, O at 2.22, O at 2.24, O at 2.24 Å", "atoms_with_most_spin": [{"atom": "Yb105", "spin": 0.99}, {"atom": "O45", "spin": 0.9, "from_the_added_atom_angstrom": 2.2, "bonds": "Ta at 2.04, Yb at 2.24 Å"}], "other_minima": [{"uncorrected_energy_over_this_in_hse06_ev": 0.38, "unpaired_electrons": 2}], "unpaired_electrons_tried_in_either_method": [2], "starts": {"HSE06": 3, "r²SCAN": 15}, "largest_force_ev_per_angstrom": 0.03, "relaxed_positions_of_atoms_that_moved_over_0.15_angstrom": {"O17": [4.33, 11.96, 4.36], "O19": [7.58, 5.34, 4.98], "O24": [4.98, 9.63, 3.23], "O25": [5.39, 5.59, 6.35], "O34": [2.85, 1.69, 5.52], "O45": [5.04, 7.32, 4.01], "O46": [7.28, 8.12, 7.55], "O48": [8.58, 5.45, 2.42], "O54": [5.15, 2.84, 6.87], "O68": [6.03, 3.07, 4.33], "O74": [8.37, 7.66, 4.39], "Ta85": [6.35, 4.14, 5.88], "Ta93": [5.14, 8.02, 2.1]}}, {"charge": "−2", "unpaired_electrons": 1, "carriers": "on or beside the defect", "lowest_of_the_charges_tried_at_fermi_levels": "above 1.69 eV", "formation_energy_in_r2scan_ev": 5.46, "correction_included_in_hse06_ev": 0.16, "bonds_of_the_added_Yb": "O at 2.12, O at 2.17, O at 2.20, O at 2.21, O at 2.22, O at 2.27 Å", "atoms_with_most_spin": [{"atom": "Yb105", "spin": 0.99}], "unpaired_electrons_tried_in_either_method": [1], "starts": {"HSE06": 2, "r²SCAN": 13}, "largest_force_ev_per_angstrom": 0.033, "relaxed_positions_of_atoms_that_moved_over_0.15_angstrom": {"O19": [7.64, 5.4, 5.08], "O25": [5.43, 5.63, 6.47], "O45": [5.19, 7.19, 3.96], "O46": [7.3, 8.18, 7.52], "O54": [5.08, 2.87, 6.76], "O68": [6.09, 3.26, 4.26], "O74": [8.37, 7.71, 4.37]}}, {"charge": "−3", "unpaired_electrons": 0, "carriers": "on or beside the defect", "formation_energy_in_r2scan_ev": 9.07, "correction_included_in_hse06_ev": 0.43, "bonds_of_the_added_Yb": "O at 2.21, O at 2.25, O at 2.28, O at 2.30, O at 2.37, O at 2.37 Å", "unpaired_electrons_tried_in_either_method": [0], "starts": {"HSE06": 1, "r²SCAN": 11}, "largest_force_ev_per_angstrom": 0.058, "relaxed_positions_of_atoms_that_moved_over_0.15_angstrom": {"O1": [9.99, 2.38, 7.1], "O8": [6.81, 9.46, 9.61], "O9": [7.5, 3.62, 7.21], "O15": [6.13, 9.53, 5.64], "O18": [3.37, 6.71, 10.82], "O19": [7.63, 5.39, 5.13], "O23": [5.93, 11.81, 6.13], "O25": [5.26, 5.54, 6.42], "O34": [2.65, 1.3, 5.48], "O36": [9.02, 3.15, 9.44], "O37": [5.44, 6.17, 1.41], "O38": [9.82, 4.47, 5.78], "O42": [8.8, 2.51, 4.17], "O44": [5.23, 4.47, 10.53], "O45": [5.06, 7.2, 3.92], "O46": [7.41, 8.33, 7.54], "O49": [8.76, 2.47, 1.52], "O53": [5.6, 6.93, 8.84], "O55": [11.05, 4.8, 8.23], "O56": [8.43, 5.85, 8.42], "O65": [7.07, 6.5, 10.89], "O68": [6.15, 3.33, 4.17], "O71": [8.38, 10.79, 6.86], "O74": [8.4, 7.71, 4.32], "Ta78": [9.23, 4.09, 7.85], "Ta86": [4.33, 5.84, 9.55], "Ta87": [8.92, 2.26, 11.16], "Ta101": [7.6, 7.35, 9.26], "Yb105": [6.47, 7.31, 5.63]}}]}